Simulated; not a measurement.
{"material": "amorphous SiO₂/largely crystalline HfO₂ with an oxide layer of 75% Ga and 25% Al", "family": "dipole layers between amorphous silica and largely crystalline hafnia", "design": {"dopant": "Al", "codopant": "Ga", "share": 75}, "added_cations_1e14_per_cm2": {"Al": 1.81, "Ga": 5.44}, "method": "Learned potentials made this structure. NEP89 quenched the two films, and PET-MAD relaxed them, and then, with every mass set to 25 u, melted the middle of the stack at 5000 K, held it at 3200 K for 4.5 ps, cooled it to 1400 K in 9 ps and then to 100 K, and relaxed it. r²SCAN at 500 eV (PAW, Γ point, dipole correction) then relaxed it for up to 12 steps, towards 0.12 eV/Å. Atoms tagged 0 stayed where the potentials put them, and those tagged 2 moved as one body. The undoped stacks' and crystalline oxides' values were calculated beforehand in the DFT code, with the same PAW files. A threshold shift is the vacuum step of a blank, which is the same stack with a layer of HfO₂, less this stack's.", "check_against_measurements": "This method missed its check: for six elements, differences between mean shifts were 0.32 V off, where 0.25 was allowed and predicting no change gives 0.44. That supports a large change's direction, and not its size. The other quantities are unchecked. Measured with Al alone, in other stacks: +40 mV for each 10¹⁴/cm² (Suarez-Segovia et al., IEEE Electron Device Letters), and +0.12 V for 0.56 nm of its oxide (Zheng et al., IEEE Transactions on Electron Devices, 2022). No measured shift was compared for Ga.", "limits": "There is no silicon channel, gate metal or fixed charge, and the layer was put at the interface by hand. The potentials have no explicit long-range electrostatics. PET-MAD's energies favour large dipoles more than r²SCAN's do, so it probably exaggerates differences between layers. The slab's free faces can set its gap. The melt's height is fixed by an assumed volume for each oxide, which the added thickness mostly repeats.", "note": "This is one small glass. Its step scatters from glass to glass by 0.6 to 1.2 V, depending on the layer, so only the mean of many is a prediction. A state's shares are as the DFT code divides it among the atoms, and another division would give other shares.", "zero_of_the_shifts": "The blank only adds HfO₂ to HfO₂, which should shift nothing, yet its vacuum step lies 0.26 ± 0.05 V from that of the stack with no layer, for an unknown cause. So the zero of these shifts is unsure by about that much, and those from the blank were mostly more negative than the measured ones.", "threshold_shift_of_all_cells_V": {"mean": 0.098, "standard_error": 0.073, "cells": 128, "mean_from_the_stack_with_no_layer": 0.363}, "r2SCAN": {"vacuum_step_hafnia_less_silica_eV": -0.963, "slab_gap_eV": 4.171, "highest_filled_state_shares": {"O": 0.95, "Si": 0.01, "Hf": 0.02, "Ga": 0.01, "Al": 0.01}, "lowest_empty_state_shares": {"O": 0.57, "Si": 0.03, "Hf": 0.17, "Ga": 0.22, "Al": 0.01}, "threshold_shift_V": -0.426, "largest_force_left_eV_per_angstrom": 0.38, "dopants": {"Al": {"effective_coordination_number": 4.1, "oxygen_bond_angstrom": 1.771, "share_of_its_oxygens_on_Si": 0.43, "share_of_its_oxygens_on_Hf": 0.29}, "Ga": {"effective_coordination_number": 3.82, "oxygen_bond_angstrom": 1.843, "share_of_its_oxygens_on_Si": 0.2, "share_of_its_oxygens_on_Hf": 0.65}}, "Si_O_Si_bridges": 43, "oxygens_on_one_Si": 10, "O_O_bonds": 0}, "structure_from_the_learned_potentials": {"cell_angstrom": [10.5, 10.5, 29.0], "elements": "O O O Si O O Si Si O O O O O O Si O O Si Si O O O Si O O Si Si Si Si O O O Si Si O O O O O O O O O Si O Si O O O O O O Si Si Si O Si O Si O Si O O Si O Si Si O O O O O O O Hf O O O Hf O O O Hf O O O O Hf Hf Hf O Hf Hf Hf O Hf Hf O Hf O Hf Hf O O O Hf Hf O O O O O Hf O O O Hf O O O Hf Hf O Hf O Hf Hf O O O O O O O O O Hf O O O O O O O O Ga O Al O O Ga O Ga Al Ga O O O O Ga Ga O O O", "tags": "00101011101100111000011000001111010101111000110011001100011111110000110021212221121112122211212111211121221221111212221222212111111222112222121211111111111111111111", "positions_angstrom": [[1.993, 1.491, 9.094], [4.124, 2.274, 7.697], [1.526, 6.468, 15.734], [9.264, 4.665, 6.173], [8.669, 9.023, 10.393], [5.684, 2.677, 5.666], [4.586, 10.112, 9.735], [3.642, 3.815, 11.48], [8.016, 1.012, 10.368], [8.797, 4.752, 7.727], [0.737, 8.777, 15.02], [0.826, 5.795, 10.04], [2.145, 7.383, 8.157], [10.11, 0.345, 8.849], [6.362, 5.105, 10.928], [8.286, 7.823, 12.906], [3.485, 3.578, 9.9], [0.971, 0.713, 8.086], [4.201, 2.12, 6.091], [4.209, 0.537, 5.729], [8.827, 8.846, 6.182], [3.73, 2.411, 12.277], [8.67, 10.35, 9.442], [0.707, 1.694, 6.804], [6.186, 9.282, 6.162], [2.077, 8.446, 6.924], [9.853, 7.606, 6.492], [4.667, 9.713, 6.55], [4.882, 1.315, 11.961], [2.165, 9.38, 12.667], [7.677, 4.76, 11.816], [6.599, 4.533, 9.42], [0.854, 7.152, 9.122], [8.944, 3.794, 11.52], [7.365, 2.613, 7.796], [5.049, 4.567, 11.694], [4.688, 10.034, 8.138], [3.07, 9.802, 10.19], [0.994, 6.732, 12.622], [1.077, 8.259, 10.325], [6.049, 8.122, 15.607], [10.065, 7.369, 8.118], [2.804, 2.816, 5.518], [7.881, 3.848, 8.714], [4.918, 1.072, 10.337], [7.745, 1.269, 11.947], [1.689, 9.894, 7.529], [1.978, 3.761, 7.795], [10.323, 4.428, 12.053], [6.107, 6.671, 10.755], [3.549, 8.567, 6.249], [7.71, 10.076, 8.186], [2.393, 8.715, 11.15], [1.02, 5.46, 11.645], [2.926, 2.761, 8.664], [8.186, 3.61, 5.5], [1.425, 3.113, 6.41], [5.564, 9.077, 10.519], [8.283, 0.314, 16.161], [7.731, 10.286, 12.618], [5.227, 7.805, 11.468], [8.852, 2.402, 12.408], [6.337, 1.97, 12.276], [8.764, 9.077, 12.023], [9.304, 6.249, 5.756], [7.235, 2.443, 6.174], [7.643, 9.903, 6.575], [7.726, 0.898, 5.883], [8.92, 3.483, 9.93], [2.397, 4.683, 11.978], [0.268, 4.088, 5.839], [0.856, 7.983, 5.941], [8.239, 4.842, 23.448], [9.421, 8.42, 19.856], [1.695, 3.09, 23.072], [3.393, 7.984, 14.388], [8.237, 1.343, 23.444], [0.223, 10.091, 21.687], [9.61, 8.34, 21.973], [3.837, 8.33, 19.903], [3.256, 0.114, 15.199], [0.221, 3.092, 21.685], [1.875, 4.678, 16.589], [9.507, 1.252, 19.89], [4.699, 5.4, 15.36], [2.946, 10.098, 21.489], [6.921, 5.343, 18.944], [1.695, 10.091, 23.074], [1.696, 6.589, 23.068], [6.946, 6.59, 23.076], [2.142, 3.243, 15.236], [3.052, 3.003, 19.163], [4.362, 8.342, 21.97], [2.998, 10.1, 19.268], [2.99, 8.342, 23.44], [8.268, 10.116, 19.376], [8.416, 6.671, 19.336], [4.876, 6.864, 17.857], [6.942, 3.09, 23.073], [1.722, 6.471, 18.21], [7.67, 3.429, 19.397], [0.007, 2.44, 14.852], [0.547, 1.341, 23.5], [9.53, 6.61, 17.568], [2.99, 4.84, 23.438], [9.609, 1.341, 21.973], [0.077, 1.854, 18.292], [5.798, 8.344, 23.5], [5.471, 3.089, 21.682], [7.353, 5.173, 16.194], [10.186, 9.636, 12.359], [1.261, 3.569, 18.26], [5.516, 1.24, 17.976], [2.948, 6.592, 21.484], [8.466, 9.465, 15.31], [5.474, 6.592, 21.686], [4.357, 1.34, 21.973], [0.548, 4.843, 23.498], [8.971, 3.235, 17.913], [8.197, 10.091, 21.489], [6.945, 10.091, 23.072], [9.607, 4.841, 21.973], [8.24, 8.341, 23.446], [5.624, 5.043, 17.136], [0.549, 8.338, 23.499], [3.404, 6.487, 19.224], [0.698, 7.82, 17.059], [4.255, 1.352, 19.802], [6.734, 0.468, 16.613], [0.783, 1.425, 16.448], [6.027, 3.211, 18.019], [8.196, 6.591, 21.49], [0.224, 6.59, 21.678], [5.797, 4.84, 23.497], [1.623, 9.202, 18.109], [9.214, 4.881, 19.907], [4.36, 4.84, 21.968], [5.796, 1.34, 23.499], [2.943, 3.086, 21.485], [2.988, 1.342, 23.448], [4.04, 4.728, 19.947], [8.193, 3.094, 21.488], [7.192, 8.479, 18.604], [5.476, 10.092, 21.68], [1.725, 1.289, 19.32], [8.985, 4.858, 16.802], [3.569, 4.516, 17.639], [0.705, 9.966, 13.656], [4.616, 9.865, 17.968], [3.62, 1.91, 17.435], [5.734, 8.471, 17.457], [0.898, 1.163, 13.758], [7.29, 8.551, 14.254], [3.572, 9.685, 13.832], [2.633, 1.577, 15.902], [9.171, 0.175, 17.579], [5.651, 7.833, 13.068], [10.376, 4.31, 15.787], [4.688, 10.473, 12.793], [4.894, 6.982, 14.614], [1.655, 7.376, 14.148], [6.99, 1.24, 19.374], [3.586, 7.591, 11.409], [8.796, 1.614, 15.347]]}, "structure_after_r2SCAN": {"cell_angstrom": [10.5, 10.5, 29.0], "elements": "O O O Si O O Si Si O O O O O O Si O O Si Si O O O Si O O Si Si Si Si O O O Si Si O O O O O O O O O Si O Si O O O O O O Si Si Si O Si O Si O Si O O Si O Si Si O O O O O O O Hf O O O Hf O O O Hf O O O O Hf Hf Hf O Hf Hf Hf O Hf Hf O Hf O Hf Hf O O O Hf Hf O O O O O Hf O O O Hf O O O Hf Hf O Hf O Hf Hf O O O O O O O O O Hf O O O O O O O O Ga O Al O O Ga O Ga Al Ga O O O O Ga Ga O O O", "tags": "00101011101100111000011000001111010101111000110011001100011111110000110021212221121112122211212111211121221221111212221222212111111222112222121211111111111111111111", "positions_angstrom": [[1.993, 1.491, 9.094], [4.124, 2.274, 7.697], [1.068, 6.612, 15.486], [9.264, 4.665, 6.173], [8.681, 9.084, 10.416], [5.684, 2.677, 5.666], [4.549, 10.143, 9.718], [3.613, 3.847, 11.483], [8.027, 1.087, 10.33], [8.797, 4.752, 7.727], [0.506, 8.968, 14.89], [0.826, 5.789, 10.014], [2.145, 7.383, 8.157], [10.11, 0.345, 8.849], [6.306, 5.139, 10.86], [8.211, 7.865, 12.836], [3.473, 3.579, 9.907], [0.971, 0.713, 8.086], [4.201, 2.12, 6.091], [4.209, 0.537, 5.729], [8.827, 8.846, 6.182], [3.715, 2.458, 12.305], [8.669, 10.378, 9.44], [0.707, 1.694, 6.804], [6.186, 9.282, 6.162], [2.077, 8.446, 6.924], [9.853, 7.606, 6.492], [4.667, 9.713, 6.55], [4.864, 1.364, 11.979], [2.142, 9.454, 12.509], [7.641, 4.879, 11.752], [6.567, 4.488, 9.396], [0.854, 7.152, 9.122], [8.906, 3.914, 11.484], [7.365, 2.613, 7.796], [5.016, 4.623, 11.67], [4.688, 10.034, 8.138], [3.03, 9.797, 10.088], [0.976, 6.831, 12.488], [1.002, 8.302, 10.264], [5.762, 8.115, 15.421], [10.065, 7.369, 8.118], [2.804, 2.816, 5.518], [7.881, 3.848, 8.714], [4.849, 1.088, 10.364], [7.719, 1.331, 11.901], [1.689, 9.894, 7.529], [1.978, 3.761, 7.795], [10.274, 4.509, 12.076], [6.024, 6.683, 10.571], [3.549, 8.567, 6.249], [7.71, 10.076, 8.186], [2.338, 8.73, 11.052], [1.005, 5.498, 11.624], [2.926, 2.761, 8.664], [8.186, 3.61, 5.5], [1.425, 3.113, 6.41], [5.526, 9.123, 10.517], [7.905, 0.383, 15.843], [7.727, 10.37, 12.573], [5.148, 7.785, 11.331], [8.771, 2.534, 12.391], [6.316, 2.042, 12.212], [8.777, 9.154, 12.053], [9.304, 6.249, 5.756], [7.235, 2.443, 6.174], [7.643, 9.903, 6.575], [7.726, 0.898, 5.883], [8.932, 3.537, 9.924], [2.36, 4.704, 11.967], [0.268, 4.088, 5.839], [0.856, 7.983, 5.941], [7.748, 4.973, 23.08], [8.966, 8.533, 19.48], [1.204, 3.22, 22.704], [3.218, 8.126, 14.353], [7.746, 1.473, 23.076], [-0.267, 10.221, 21.319], [9.119, 8.47, 21.606], [3.387, 8.463, 19.535], [2.5, 0.273, 14.682], [-0.269, 3.222, 21.317], [1.331, 4.812, 16.296], [9.007, 1.43, 19.535], [4.238, 5.398, 15.021], [2.456, 10.228, 21.121], [6.458, 5.442, 18.564], [1.205, 10.221, 22.707], [1.205, 6.719, 22.7], [6.456, 6.72, 22.708], [1.687, 3.47, 14.893], [2.593, 3.124, 18.793], [3.871, 8.473, 21.603], [2.538, 10.231, 18.906], [2.499, 8.473, 23.073], [7.817, 10.238, 19.032], [7.936, 6.782, 18.976], [4.362, 6.945, 17.524], [6.452, 3.22, 22.705], [1.189, 6.596, 17.93], [7.215, 3.523, 19.029], [-0.476, 2.628, 14.397], [0.056, 1.472, 23.133], [9.004, 6.708, 17.196], [2.499, 4.97, 23.071], [9.119, 1.471, 21.605], [-0.378, 1.983, 17.934], [5.308, 8.474, 23.133], [4.981, 3.22, 21.315], [6.829, 5.278, 15.812], [10.195, 9.679, 12.43], [0.774, 3.701, 17.966], [5.075, 1.328, 17.583], [2.458, 6.722, 21.117], [8.166, 9.414, 15.244], [4.984, 6.722, 21.318], [3.866, 1.47, 21.605], [0.058, 4.974, 23.13], [8.476, 3.346, 17.526], [7.707, 10.221, 21.122], [6.454, 10.221, 22.705], [9.117, 4.971, 21.606], [7.749, 8.471, 23.078], [5.119, 5.112, 16.82], [0.058, 8.468, 23.131], [2.881, 6.62, 18.9], [0.188, 7.981, 16.768], [3.793, 1.471, 19.411], [6.335, 0.583, 16.228], [0.309, 1.618, 16.072], [5.532, 3.3, 17.687], [7.706, 6.721, 21.122], [-0.267, 6.72, 21.311], [5.307, 4.971, 23.13], [1.144, 9.333, 17.816], [8.735, 4.994, 19.542], [3.87, 4.971, 21.601], [5.305, 1.47, 23.131], [2.452, 3.216, 21.118], [2.498, 1.472, 23.081], [3.562, 4.861, 19.581], [7.703, 3.224, 21.121], [6.698, 8.601, 18.338], [4.985, 10.222, 21.312], [1.268, 1.413, 18.953], [8.462, 4.978, 16.422], [3.06, 4.604, 17.287], [0.805, 10.272, 13.624], [4.144, 9.965, 17.548], [3.172, 1.989, 17.022], [5.261, 8.531, 17.197], [0.632, 1.478, 13.395], [7.102, 8.443, 14.148], [3.458, 9.761, 13.718], [2.122, 1.802, 15.528], [8.756, 0.333, 17.276], [5.54, 7.764, 12.925], [9.873, 4.436, 15.438], [4.719, 10.562, 12.898], [4.639, 6.979, 14.399], [1.445, 7.606, 14.018], [6.504, 1.315, 18.998], [3.514, 7.578, 11.272], [8.414, 1.605, 14.929]]}, "run_times": ["melt and quench of 2 cells with the learned potential PET-MAD, 64 runs (164 atoms): 2,758 to 4,999 s each on 4 vCPUs (AMD EPYC, Intel Xeon).", "r²SCAN relaxation, 128 runs (164 atoms): 114 to 558 s each on 16 vCPUs (AMD EPYC, Intel Xeon).", "HSE06 single point, 4 runs (164 atoms): 427 to 525 s each on 16 vCPUs (AMD EPYC)."]}